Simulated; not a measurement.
{"formula": "CoGa2S4", "space_group": "I-4", "property": "Raman spectrum", "method": {"name": "harmonic modes at Γ, from force constants by displacements in r²SCAN, and Born charges and Raman tensors by perturbation theory in PBEsol, with Placzek's formula for a powder's areas at 532 nm and 300 K, off resonance", "program": "The DFT code, with our own scripts for the modes, their symmetries and their areas", "known_error": "In our tests on 11 magnets with a gap, ten of them with a U, half of 62 measured Raman lines were met within 1.2%, and nine in ten within 3.8%."}, "notes": ["Strongest means of largest area. Widths aren't calculated, and a narrow line may stand taller.", "At third order the DFT code takes a magnet only in a GGA without a U, whose gap is usually far too narrow, and the response may then be several times too large. So the lines' areas, the permittivity and any longitudinal frequency are unsettled, and nothing that rests on them counts as a value.", "Only a few kinds of bond are examined in naming a mode's motion, so it may also stretch others.", "The magnetic order has less symmetry than the atoms, and the modes are averaged over its domains, so any splitting that it causes is left out.", "Scattering by magnons is left out.", "The remaining notes are on the crystal's structure and ground state.", "r²SCAN can choose the wrong magnetic order, or give one to a crystal that really has none."], "caution": "Some of these results are doubtful; see the notes after them.", "values": {"lines_allowed_by_symmetry": 13, "strongest_line_cm-1": null, "strongest_line_percent_of_area": null, "strongest_line_efficiency_1e-9_per_cm_per_sr": null, "total_efficiency_1e-9_per_cm_per_sr": null, "lines": [{"frequency_cm-1": 122, "symmetry": "E", "area_percent_of_strongest": null, "kinetic_energy_and_motion": "Ga 51%, S 33%, Co 16%"}, {"frequency_cm-1": 128, "symmetry": "B", "area_percent_of_strongest": null, "kinetic_energy_and_motion": "Co 43%, Ga 39%, S 18%"}, {"frequency_cm-1": 142, "symmetry": "E", "area_percent_of_strongest": null, "kinetic_energy_and_motion": "Ga 40%, S 34%, Co 26%"}, {"frequency_cm-1": 172, "symmetry": "B", "area_percent_of_strongest": null, "kinetic_energy_and_motion": "Ga 64%, S 36%"}, {"frequency_cm-1": 227, "symmetry": "A", "area_percent_of_strongest": null, "kinetic_energy_and_motion": "S 100%"}, {"frequency_cm-1": 273, "symmetry": "E", "area_percent_of_strongest": null, "kinetic_energy_and_motion": "S 47%, Co 32%, Ga 21%; stretches Co–S"}, {"frequency_cm-1": 295, "symmetry": "B", "area_percent_of_strongest": null, "kinetic_energy_and_motion": "S 43%, Co 30%, Ga 27%"}, {"frequency_cm-1": 309, "symmetry": "A", "area_percent_of_strongest": null, "kinetic_energy_and_motion": "S 100%"}, {"frequency_cm-1": 329, "symmetry": "E", "area_percent_of_strongest": null, "kinetic_energy_and_motion": "S 66%, Ga 28%; stretches Ga–S"}, {"frequency_cm-1": 351, "symmetry": "B", "area_percent_of_strongest": null, "kinetic_energy_and_motion": "S 79%, Ga 16%; stretches Ga–S"}, {"frequency_cm-1": 354, "symmetry": "A", "area_percent_of_strongest": null, "kinetic_energy_and_motion": "S 100%; stretches Ga–S"}, {"frequency_cm-1": 354, "symmetry": "E", "area_percent_of_strongest": null, "kinetic_energy_and_motion": "S 81%, Ga 18%; stretches Ga–S"}, {"frequency_cm-1": 359, "symmetry": "B", "area_percent_of_strongest": null, "kinetic_energy_and_motion": "S 84%; stretches Ga–S"}], "optical_modes_by_where_symmetry_allows_them": {"Raman": "3A", "Raman and infrared": "5B + 5E"}, "mean_electronic_permittivity_in_PBEsol": null}, "structure": {"cell": {"a": 5.275, "c": 10.401}, "sites": [["Co", "2a", 0, 0, 0], ["Ga", "2b", 0, 0, 0.5], ["Ga", "2c", 0, 0.5, 0.25], ["S", "8g", 0.2452, 0.2546, 0.872]], "relaxed_in": "r²SCAN", "starting_structure": "a calculated one from the Materials Project"}, "ground_state": {"method": "r²SCAN", "program": "dft", "energy_above_hull_meV_per_atom": 0, "magnetic_order": "antiferromagnetic"}, "notes_on_the_results": {"notes": ["By the unsettled areas, the line of largest area, at 309 cm⁻¹ and of symmetry A, has an efficiency of 21329 × 10⁻⁹ per cm and steradian, and 65% of the area of all the transverse lines. Together, they have 32580 × 10⁻⁹ per cm and steradian.", "In the vibration at 309 cm⁻¹, with the largest move of an atom taken as 0.1 Å, the first-order changes of length include +0.03 to +0.07 Å for Ga–S (2.28 to 2.29 Å long) and −0.09 Å for Co–S (2.29 Å long).", "For the three strongest lines by the unsettled areas, the sites with at least 15% of the kinetic energy are: S (100%) in the A line at 309 cm⁻¹; S (84%) in the B line at 359 cm⁻¹; Co (43%), Ga1 (36%) and S (18%) in the B line at 128 cm⁻¹. An element's sites are numbered in the structure's order.", "With a least direct gap of only 0.73 eV in PBEsol, the Raman strengths are rough, and in our test a gap of 1.2 eV gave ZnO the wrong strongest line. They grow fast as a gap narrows, so any error in the gap shows in them, and a laser of 2.33 eV that is near the real gap, or above it, gives other strengths, by resonance.", "Polar modes are given at their transverse frequencies, with only the Raman area that is scattered within about 15 cm⁻¹ of those. Their longitudinal and oblique waves scatter at other frequencies, up to 375 cm⁻¹, and are left out of the lines, the total and the shares.", "A separate calculation of its harmonic spectrum, by frozen waves, found no imaginary mode at its own wavevectors.", "The remaining notes are on the crystal's structure and ground state.", "Without a U, the gap in r²SCAN of a compound with moments on an open d shell can be several times too narrow."]}, "run_times": {"this_property": ["r²SCAN finite-difference Γ-point phonons with their ground state (14 atoms, 60 k-points, spin-polarised): 18 min on 16 vCPUs (AMD EPYC).", "PBEsol single point, 3 runs (14 atoms, spin-polarised): from 15 s (40 k-points) to 22 s (60 k-points) on 4 vCPUs (AMD EPYC), summing to 53 s.", "PBEsol single point (14 atoms, 140 k-points, spin-polarised): 23 s on 16 vCPUs (AMD EPYC).", "PBEsol DFPT Raman tensors and χ⁽²⁾ with their ground state (14 atoms, 60 k-points, 480-point k-mesh for the field's response in a reduced basis, spin-polarised): 2.1 h on 32 vCPUs (AMD EPYC).", "PBEsol DFPT permittivity and Born charges with their ground state (14 atoms, 60 k-points, further k-points of its own for the field's response, spin-polarised): 76 s on 16 vCPUs (AMD EPYC).", "PBEsol single point with band energies, 3 runs (14 atoms, 140 k-points, spin-polarised): from 16 s (bands at 15 k-points) to 1.7 min (bands at 246 k-points) on 16 vCPUs, summing to 2.4 min.", "Together these used 72 vCPU-hours."]}}